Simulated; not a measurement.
{"reaction": "GeH3(OEt) → GeH4 + MeCHO", "what": "β-Hydride elimination from OEt in ethoxygermane, in the gas", "ligands": {"OEt": "ethoxo"}, "about": "Each species is calculated as one uncharged molecule in vacuum, in its lowest form found, whatever its form in a real solid, liquid or vapour. Molecules are chosen to fill series, and some have never been made.", "series": ["β-Hydride elimination from OEt in MH3(OEt), in the gas", "β-Hydride elimination from X in GeH3X, in the gas", "β-Hydride elimination from OEt in Ge(OEt)Z3, in the gas"], "method": {"program": "The DFT code, in Gaussian basis sets, with all electrons and scalar relativity (X2C).", "structures": "Shapes, conformers and spins were searched with the learned potential OrbMol-v2. The lowest few of each spin were then relaxed in PBE0-D3(BJ), which also gave the harmonic vibrations. That used x2c-TZVPPall on C and H, and the energies' basis on other atoms.", "energies": "Single points on those structures, each with a search for lower electronic states, in x2c-TZVPPall (quadruple zeta from K on) with added diffuse functions, and with no counterpoise correction. Open shells are unrestricted, and so is a singlet where that lowers it. Each species has the spin that is lowest in ωB97M-V, which is the main method. ωB97M(2) is a double hybrid.", "CCSD(T)": "On restricted Hartree–Fock orbitals, in x2c-TZVPPall, plus MP2's change on going to x2c-QZVPPall with added diffuse functions. Hf to Hg instead have cc-pwCVTZ-PP and cc-pwCVQZ-PP, with core potentials. The valence is correlated, with any shells just under it, and the rest is frozen. It isn't extrapolated to a complete basis.", "thermal_terms": "An ideal gas at 1 bar, of rigid rotors with PBE0-D3(BJ)'s unscaled harmonic vibrations. The entropy of modes under about 100 cm⁻¹ is damped by Grimme's formula. Only one conformer counts, so entropies and free energies of floppy molecules are rough. All the methods share these terms, and the spin–orbit shift.", "charges_and_bond_orders": "Intrinsic charges and spin populations come from the DFT code's own form of intrinsic atomic orbitals, and bond orders are Wiberg–Mayer indices in similar orbitals.", "spin_orbit_coupling": "Only degenerate radicals' first-order lowering is counted, from their PBE0 orbitals, or for a free atom from the DFT code's built-in PBE atom."}, "check_against_measurements": "This kind of step is unchecked, as the check had no such case. On 16 measured enthalpies of reductive elimination (of H2, CH4, SiH4 or a halogen, mostly from groups 13 and 14), ωB97M-V is off by a mean of 11 kJ/mol (3.7%), and passes the marks that were set beforehand.", "check_of_the_search": "Of 139 random reactions that were searched again, with 2.5 times the effort and other random starts, 0 of 263 species and 2 of 32 saddles came out over 4 kJ/mol lower. The largest fall in a barrier was 41 kJ/mol (13%). The reaction enthalpies moved by a mean of 0.1 kJ/mol (0.04%). That leaves out 1 whose repeat hadn't ended.", "products_less_reactants": {"enthalpy_at_298_K_kJ_per_mol": {"ωB97M-V": 78.6, "PBE0-D3(BJ)": 83.3, "r²SCAN-D4": 79.9, "ωB97M(2)": 80.7, "CCSD(T)": 80.5}, "agreement": "The 5 values agree on its sign. They span 5 kJ/mol, or 6% of ωB97M-V's.", "its_parts_kJ_per_mol": {"ωB97M-V electronic energy": 96.9, "spin–orbit shift": 0.0, "PBE0-D3(BJ) zero-point energy": -21.9, "heating to 298 K": 3.6}, "PBE0-D3(BJ)_entropy_at_298_K_J_per_mol_K": 144, "ωB97M-V_Gibbs_energy_at_1_bar_kJ_per_mol": {"298 K": 36, "500 K": 5, "700 K": -24}, "D3(BJ)_dispersion's_part_of_PBE0's_value_kJ_per_mol": 6.4}, "barrier": {"path": "One step, in the reactant's spin, in which a hydrogen moves from the ligand's β carbon to the centre, through a four-membered ring. No other mechanism was searched, and one may be faster.", "search": "It's the lowest found in 16 tries with the learned potential OrbMol-v2, refined in PBE0-D3(BJ). It was followed downhill to both sides in PBE0-D3(BJ) too.", "check_against_measurements": "This reaction counts as unchecked, as the check had too few cases like it. A check on 9 measured activation energies (of β-hydride elimination from alkyls of B, Al and Ga, and of the decay of SiH4, Si2H6 and GeH4) missed its marks, as only 5 gave a saddle in PBE0. With ωB97M-V added for such saddles, 9 of the same cases give one, and ωB97M-V is off by a mean of 10 kJ/mol (6.3%), and most on Si2H6, whose saddle lies under its products. Its changes between like molecules are 83% off, and too few are clear for a verdict.", "from_the_separate_reactants_to_the_saddle_without_tunnelling": {"enthalpy_at_298_K_kJ_per_mol": {"ωB97M-V": 265.6, "PBE0-D3(BJ)": 254.7, "r²SCAN-D4": 250.7, "ωB97M(2)": 272.4, "CCSD(T)": 273.5}, "agreement": "The 5 values agree on its sign. They span 23 kJ/mol, or 9% of ωB97M-V's.", "its_parts_kJ_per_mol": {"ωB97M-V electronic energy": 281.6, "spin–orbit shift": 0.0, "PBE0-D3(BJ) zero-point energy": -15.0, "heating to 298 K": -1.0}, "PBE0-D3(BJ)_entropy_at_298_K_J_per_mol_K": -2, "ωB97M-V_Gibbs_energy_at_1_bar_kJ_per_mol": {"298 K": 266, "500 K": 266, "700 K": 266}, "D3(BJ)_dispersion's_part_of_PBE0's_value_kJ_per_mol": -1.3}, "saddle_in_PBE0-D3(BJ)": {"imaginary_wavenumber_cm⁻¹": 811, "breaking": [{"bond": "C–H", "length_Å": 1.356, "order": 0.47}, {"bond": "Ge–O", "length_Å": 2.183, "order": 0.19}], "forming": [{"bond": "Ge–H", "length_Å": 1.721, "order": 0.36}], "moving_hydrogen's_intrinsic_charge_e": -0.02, "centre's_intrinsic_charge_e": 0.71, "atoms_Å": "Ge 0.000 0.000 0.000; H 0.016 -1.181 -0.955; H -1.135 0.997 0.115; H 0.249 -0.609 1.426; C 2.130 2.710 -0.753; C 1.638 1.318 -1.064; O 0.543 1.181 -1.753; H 2.449 3.140 -1.706; H 1.322 3.324 -0.358; H 2.979 2.709 -0.066; H 2.473 0.623 -1.279; H 1.468 0.874 0.206"}}, "rates": {"method": "Transition-state theory for this one path, with no tunnelling or recrossing. It's capped where the step or its reverse would outrun the collisions of hard spheres 5 Å across. It's the forward rate alone, in the high-pressure limit, so a small molecule at a reactor's pressure can be far slower, and a surface far faster. The rates aren't checked against measurements, and an error of 10 kJ/mol changes one 8-fold at 300 °C. The methods share their entropies, whose error can be tenfold too, and isn't in the spread.", "200 °C": {"log10_of_the_rate_per_s": {"ωB97M-V": -16.4, "PBE0-D3(BJ)": -15.2, "r²SCAN-D4": -14.7, "ωB97M(2)": -17.1, "CCSD(T)": -17.2}, "spread_across_methods_in_powers_of_ten": 2.5, "in_ωB97M-V": {"set_by": "the saddle", "ΔH_kJ_per_mol": 265, "log10_of_the_prefactor_of_exp(−ΔH/RT)_per_s": 12.9}}, "300 °C": {"log10_of_the_rate_per_s": {"ωB97M-V": -11.1, "PBE0-D3(BJ)": -10.1, "r²SCAN-D4": -9.8, "ωB97M(2)": -11.8, "CCSD(T)": -11.9}, "spread_across_methods_in_powers_of_ten": 2.1, "in_ωB97M-V": {"set_by": "the saddle", "ΔH_kJ_per_mol": 265, "log10_of_the_prefactor_of_exp(−ΔH/RT)_per_s": 13.0}}, "400 °C": {"log10_of_the_rate_per_s": {"ωB97M-V": -7.5, "PBE0-D3(BJ)": -6.6, "r²SCAN-D4": -6.3, "ωB97M(2)": -8.0, "CCSD(T)": -8.1}, "spread_across_methods_in_powers_of_ten": 1.8, "in_ωB97M-V": {"set_by": "the saddle", "ΔH_kJ_per_mol": 265, "log10_of_the_prefactor_of_exp(−ΔH/RT)_per_s": 13.1}}}, "species": [{"species": "GeH3(OEt)", "name": "ethoxygermane", "formula": "C2H8GeO", "spin": "singlet", "starts_relaxed": {"by the learned potential": 24, "by DFT, until clearly higher": 3}, "in_PBE0-D3(BJ)": {"bonds_to_the_centre": [{"ligand": "H", "count": 1, "distances_Å": {"Ge–H": 1.522}, "bond_order": 0.96, "relaxed_force_constant_N_per_m": 278, "ligand's_intrinsic_charge_e": -0.08}, {"ligand": "H", "count": 2, "distances_Å": {"Ge–H": 1.533}, "bond_order": 0.93, "relaxed_force_constant_N_per_m": 263, "ligand's_intrinsic_charge_e": -0.12}, {"ligand": "OEt", "count": 1, "distances_Å": {"Ge–O": 1.775}, "bond_order": 0.79, "relaxed_force_constant_N_per_m": 383, "ligand's_intrinsic_charge_e": -0.44}], "angles_degrees": {"H–Ge–H": [110, 112], "H–Ge–O": [105, 109]}, "centre's_charge_e": {"intrinsic": 0.75, "Bader": 1.68}, "dipole_moment_D": 1.07, "highest_filled_level_eV": -7.69, "orbital_gap_eV": 7.48, "zero_point_energy_kJ_per_mol": 245.4, "entropy_at_298_K_J_per_mol_K": 335, "strongest_harmonic_infrared_bands_[cm⁻¹,km/mol]": [[626, 80], [847, 193], [1144, 117], [2128, 222], [2188, 101]], "atoms_Å": "Ge 0.000 0.000 0.000; H -1.311 -0.507 -0.583; H 0.305 -0.622 1.368; H 1.180 -0.226 -0.953; C 0.398 3.931 0.895; C 0.819 2.488 0.773; O -0.243 1.746 0.211; H 0.154 4.341 -0.086; H -0.485 4.017 1.531; H 1.201 4.529 1.332; H 1.717 2.411 0.143; H 1.085 2.090 1.763"}}, {"species": "GeH4", "name": "germane", "formula": "H4Ge", "spin": "singlet", "starts_relaxed": {"by the learned potential": 16, "by DFT, until clearly higher": 3}, "in_PBE0-D3(BJ)": {"bonds_to_the_centre": [{"ligand": "H", "count": 4, "distances_Å": {"Ge–H": 1.525}, "bond_order": 0.98, "relaxed_force_constant_N_per_m": 272, "ligand's_intrinsic_charge_e": -0.08}], "angles_degrees": {"H–Ge–H": [109, 110]}, "centre's_charge_e": {"intrinsic": 0.33, "Bader": 1.37}, "dipole_moment_D": 0.0, "highest_filled_level_eV": -9.63, "orbital_gap_eV": 9.37, "zero_point_energy_kJ_per_mol": 77.8, "entropy_at_298_K_J_per_mol_K": 217, "strongest_harmonic_infrared_bands_[cm⁻¹,km/mol]": [[822, 287], [2170, 375]], "atoms_Å": "Ge 0.000 0.000 0.000; H 1.116 -0.824 -0.632; H 0.448 1.453 0.119; H -0.317 -0.553 1.386; H -1.247 -0.076 -0.874"}}, {"species": "MeCHO", "name": "acetaldehyde", "formula": "C2H4O", "smiles": "CC=O", "spin": "singlet"}], "run_times": ["search over shapes, conformers and spins, with the learned potential OrbMol-v2, 3 runs (5 to 12 atoms): 17 to 49 s each on 4 vCPUs (AMD EPYC).", "PBE0-D3(BJ) relaxations and vibrations, in the DFT code, 3 runs (5 to 12 atoms): 23 to 188 s each on 4 vCPUs (AMD EPYC).", "single points in four functionals, with PBE0's charges and bond orders, in the DFT code, 4 runs (5 to 12 atoms): 11 to 103 s each on 4 vCPUs (AMD EPYC).", "CCSD(T) in a triple-zeta basis, and MP2 in a quadruple-zeta one, in the DFT code, 2 runs (12 atoms): 35 s each on 16 vCPUs (AMD EPYC).", "CCSD(T) in a triple-zeta basis, and MP2 in a quadruple-zeta one, in the DFT code, 2 runs (5 to 7 atoms): 5 to 10 s each on 4 vCPUs (AMD EPYC).", "search for the saddle point, with the learned potential OrbMol-v2 (12 atoms): 201 s on 4 vCPUs (AMD EPYC).", "PBE0-D3(BJ) saddle search and vibrations, in the DFT code (12 atoms): 398 s on 4 vCPUs (AMD EPYC)."]}